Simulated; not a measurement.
{"formula": "ZnWO4", "space_group": "P2/c", "property": "the elastic constants, and the bulk, shear and Young's moduli", "method": {"name": "small strains, starting from the crystal as relaxed in PBE+D3", "program": "our DFT code", "run_in": "PBE+D3", "as_run": ["Our DFT code strained the relaxed crystal, in PBE+D3."], "in_general": "The cell is strained slightly along each independent direction, its atoms are relaxed, and the elastic constants are read from the stresses, in the ground state's own method and magnetic order. The moduli are Hill's means for a dense polycrystal at 0 K. They say how a perfect crystal gives at first, and nothing of when it yields or breaks. Our DFT code, VASP or ABINIT gives the forces and stresses, and our own scripts fit the constants to them. Outside our DFT code they also relax the atoms, and they correct VASP's stress for its cutoff."}, "notes": ["Our DFT code strained the relaxed crystal, in PBE+D3."], "values": {"bulk_modulus_in_GPa": 146, "shear_modulus_in_GPa": 50, "Young's_modulus_in_GPa": 135}, "structure": {"cell": {"a": 4.696, "b": 5.766, "c": 4.939, "beta": 90.63}, "sites": [["Zn", "2e", 0, 0.1803, 0.25], ["W", "2f", 0.5, 0.6819, 0.25], ["O", "4g", 0.2441, 0.1244, 0.597], ["O", "4g", 0.2829, 0.3946, 0.0634]], "relaxed_in": "PBE+D3", "starting_structure": "a measured one from the Crystallography Open Database"}, "notes_on_the_results": {"notes": ["Elastic constants in GPa (atoms relaxed under strains of about 1%, x along a and y in the plane of a and b): C₁₁ = 221, C₁₂ = 101, C₁₃ = 114, C₂₂ = 194, C₂₃ = 111, C₃₃ = 276, C₄₄ = 62.7, C₅₅ = 66.2, C₆₆ = 22.7, C₁₅ = 13.1, C₂₅ = 12.8, C₃₅ = 6.9, C₄₆ = −2.6.", "A polycrystal, by Hill's mean: bulk modulus 146 GPa, shear modulus 50.1 GPa, Young's modulus 135 GPa, Poisson's ratio 0.35."]}, "run_times": {"this_calculation": ["Our DFT code, PBE+D3 relaxation in a fixed cell for the elastic constants, 5 runs (12 atoms, 150 k-points): from 11 s (2 steps) to 33 s (6 steps) on 4 vCPUs (Intel Xeon), summing to 2.3 min.", "Our DFT code, PBE+D3 relaxation in a fixed cell for the elastic constants, 4 runs (12 atoms, 150 k-points): from 18 s (7 steps) to 51 s (8 steps) on 16 vCPUs (Intel Xeon), summing to 2.6 min.", "Together these used 51 vCPU-minutes."]}}